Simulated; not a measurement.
{"formula": "Cs3PmSb2O6", "space_group": "P-3m1", "property": "electric field gradients and quadrupole couplings", "method": {"name": "r²SCAN", "program": "our DFT code", "known_error": "In our tests on 74 crystals, 83 quadrupole couplings of various elements lay typically 10% from the measured ones, and within 25% four times in five, though small ones can be far off."}, "notes": ["The gradients are for atoms at rest. Vzz is the tensor's principal value of largest size. A coupling is the size of eQVzz/h, for the isotope's tabulated quadrupole moment Q (Stone, IAEA, INDC(NDS)-0833, 2021). A site's number counts its element's sites in the structure's order.", "Spin–orbit coupling is left out, which can move the gradients at and beside Sb. In our tests it moved some heavy elements' by next to nothing, and Bi's in Bi₂Se₃ by over half.", "Any hyperfine field from the 4f moments of Pm is left out.", "The remaining notes are on the crystal's structure and ground state.", "Pm is calculated as trivalent, with its 4f electrons held in the core, so their moment and levels are left out. Its PAW file is pslibrary's, regenerated with an added f projector that was set by agreement with VASP.", "The gap in r²SCAN is usually too narrow, but the 4f levels that are left out, above all Pr's and Tb's, can really lie inside a wide gap, and make the real one narrower still.", "The ground state's values with spin–orbit coupling are our DFT code's without it, plus the changes that VASP finds in r²SCAN, since our DFT code can't add it with our PAW files that hold 4f electrons in the core."], "values": {"sites": {"Cs1": {"Vzz_1e21_V_per_m2": -15.1, "asymmetry": 0.0, "isotope": "133Cs", "quadrupole_coupling_size_MHz": 1.25, "highest_NQR_line_MHz": 0.269}, "Cs2": {"Vzz_1e21_V_per_m2": 10.7, "asymmetry": 0.0, "isotope": "133Cs", "quadrupole_coupling_size_MHz": 0.89, "highest_NQR_line_MHz": 0.191}, "Pm": {"Vzz_1e21_V_per_m2": null}, "Sb": {"Vzz_1e21_V_per_m2": -29.1, "asymmetry": 0.0, "Vzz_axis": "along c", "isotope": "121Sb", "quadrupole_coupling_size_MHz": 383, "highest_NQR_line_MHz": 115}, "O": {"Vzz_1e21_V_per_m2": 8.04, "asymmetry": 0.02, "isotope": "17O", "quadrupole_coupling_size_MHz": 4.98, "highest_NQR_line_MHz": 1.49}}}, "structure": {"cell": {"a": 6.336, "c": 7.925}, "sites": [["Cs", "1a", 0, 0, 0], ["Cs", "2d", "1/3", "2/3", 0.329], ["Pm", "1b", 0, 0, 0.5], ["Sb", "2d", "1/3", "2/3", 0.7857], ["O", "6i", 0.1764, 0.8236, 0.6724]], "relaxed_in": "r²SCAN", "starting_structure": "a calculated one from the Alexandria database"}, "ground_state": {"method": "r²SCAN", "program": "our DFT code", "energy_above_hull_meV_per_atom": 0, "magnetic_order_without_4f_moments": "none"}, "notes_on_the_results": {"notes": ["In 10²¹ V/m², Vzz comes out as +1.51 (asymmetry 0.00) at Pm. That isn't given as a value, since the 4f electrons are frozen as a round shell, which leaves out their own gradient.", "By Löwdin's projections, Sb's p orbital along the axis of Vzz holds 0.97 electrons, and the two across it 0.58 each on average. These counts move charge from anions to cations, so they compare only between sites with like neighbours, and to about 0.03 electron. In our tests such counts followed large changes of a gradient, but not always those of about 10%."]}, "run_times": {"this_property": ["Our DFT code, r²SCAN single point with electric field gradients (12 atoms, 144 k-points): 17 s on 4 vCPUs (Intel Xeon).", "Our DFT code, r²SCAN single point (12 atoms, 144 k-points): 22 s on 4 vCPUs (Intel Xeon).", "Together these used 2.6 vCPU-minutes."]}}